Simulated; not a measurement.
{"formula": "Ca4PrO(BO3)3", "space_group": "Cm", "property": "the electronic and static permittivities, Born charges and optical vibrations at Γ", "method": {"name": "the dielectric response, starting from the crystal as relaxed in HSE06+D3", "program": "our DFT code", "run_in": "HSE06+D3", "as_run": ["Our DFT code calculated the response to a field and the vibrations at Γ by perturbation theory in HSE06+D3, for the relaxed crystal. The force constants come from a coarser k-mesh than usual, and are corrected by the change that r²SCAN shows between the two."], "by_quantity": ["birefringence: HSE06+D3, of the electrons alone, at long wavelengths; in size", "refractive index: HSE06+D3, of the electrons alone, at long wavelengths"], "in_general": "Perturbation theory gives the electronic permittivity and, except in most magnets, the Born charges. Where it can't take the ground state's functional, another stands in. Harmonic vibrations give the ions' part. Against measurements, r²SCAN's electronic permittivity was typically 5% off (HSE06's 2%), at worst 31% high or 66% low, and the top frequency 3%. Across 120 crystals, r²SCAN's static permittivity was typically 4% off below 20, and 21% above. Our DFT code gives the electrons' response and force constants. A repeat uses VASP. Our own scripts take slopes where runs give only forces or Berry phases, impose symmetry and sum rules, find the modes, and apply Gonze and Lee's formulas.", "caveats": ["Our PAW files hold the 4f electrons of Pr in the core, as those of a trivalent ion, so its 4f moments and levels are left out unless a method treats that shell by name."]}, "notes": ["Our DFT code calculated the response to a field and the vibrations at Γ by perturbation theory in HSE06+D3, for the relaxed crystal. The force constants come from a coarser k-mesh than usual, and are corrected by the change that r²SCAN shows between the two."], "caution": "Some of these results are doubtful; see the notes after them.", "values": {"electronic_permittivity": 2.93, "static_permittivity": null, "refractive_index": 1.71, "birefringence": 0.033, "lowest_optical_vibration_at_Γ_in_cm⁻¹": -26, "highest_vibration_at_Γ_without_the_longitudinal_shift_in_cm⁻¹": 1385, "highest_vibration_at_Γ_with_the_longitudinal_shift_in_cm⁻¹": 1397}, "structure": {"cell": {"a": 8.077, "b": 15.883, "c": 3.585, "beta": 101.36}, "sites": [["Ca", "4b", 0, 0.1137, 0], ["Ca", "4b", 0.1278, 0.318, 0.3353], ["Pr", "2a", 0.3552, 0, 0.666], ["B", "2a", 0.7396, 0, 0.3751], ["B", "4b", 0.3129, 0.1951, 0.7577], ["O", "2a", 0.1743, 0, 0.084], ["O", "2a", 0.5666, 0, 0.2749], ["O", "4b", 0.1588, 0.8308, 0.5583], ["O", "4b", 0.3249, 0.425, 0.4249], ["O", "4b", 0.3248, 0.2698, 0.9502], ["O", "4b", 0.4545, 0.1464, 0.7598]], "relaxed_in": "HSE06+D3", "starting_structure": "a measured one from the Crystallography Open Database"}, "notes_on_the_results": {"notes": ["Electronic permittivity ε∞, with the ions held: 2.94 along b, and from 2.86 to 2.97 in the plane of a and c, with a mean of 2.93. Well below the gap and above the vibrations, the mean gives a refractive index of 1.710, and the birefringence is 0.033.", "Born charges in e, as means over directions, with their range over an element's sites: Ca +2.38 to +2.42, Pr +3.82, B +1.94 to +2.11, O −2.38 to −1.85.", "The static permittivity is too unsure to count as a result. A vibration at Γ is imaginary, at 26i cm⁻¹, so in HSE06+D3 the crystal would distort, unless zero-point motion or heat holds it. The ions' response holds only at a minimum. Moving the atoms along the vibration at 26i cm⁻¹ would lower the space group to P1. From the electrons and the real vibrations alone, the static permittivity would be 12.8 along b, and from 8.13 to 9.99 in the plane of a and c, with a mean of 10.3.", "Optical vibrations at Γ, without the longitudinal shift, run from 26i to 1385 cm⁻¹, and number 51. The lowest one's kinetic energy is 52% O, 24% Ca and 24% Pr, and the highest one's 70% B and 29% O. With the field that a long polar wave brings, the highest frequency in any direction is 1397 cm⁻¹.", "By site, the lowest vibration's kinetic energy is 24% Pr, 20% O3, 16% Ca2 and 15% O5."], "on_the_method": {"caveats": ["The static permittivity is too unsure to count as a result. A vibration at Γ is imaginary, at 26i cm⁻¹, so in HSE06+D3 the crystal would distort, unless zero-point motion or heat holds it."]}}, "run_times": {"this_calculation": ["Our DFT code, HSE06+D3 DFPT Γ-point phonons with their ground state (18 atoms, 20 k-points): 22 min on 16 vCPUs (AMD EPYC).", "Our DFT code, r²SCAN DFPT Γ-point phonons with their ground state, 2 runs (18 atoms): 2.7 min (20 k-points) and 6.4 min (48 k-points) on 16 vCPUs (AMD EPYC).", "Our DFT code, HSE06 single point (18 atoms, 10 k-points): 21 s on 16 vCPUs (AMD EPYC).", "Our DFT code, HSE06 DFPT permittivity and Born charges with their ground state (18 atoms, 10 k-points): 2.7 min on 16 vCPUs (AMD EPYC).", "Together these used 9.2 vCPU-hours."]}}